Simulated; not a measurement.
{"formula": "BaIr", "space_group": "P6_3/mmc", "property": "electric field gradients and quadrupole couplings", "method": {"name": "r²SCAN+rVV10", "program": "dft", "known_error": "These runs use the DFT code's usual PAW data, as the ground state did."}, "notes": ["The gradients are for atoms at rest. Vzz is the tensor's principal value of largest size. A coupling is the size of eQVzz/h, for the isotope's tabulated quadrupole moment Q (Stone, IAEA, INDC(NDS)-0833, 2021). A site's number counts its element's sites in the structure's order.", "Spin–orbit coupling is left out, which can move the gradients at and beside Ir. In our tests it moved some heavy elements' by next to nothing, and Bi's in Bi₂Se₃ by over half.", "The gradients are those of the magnetic state, whose order, uneven filling of the orbitals or slight distortion can give a site a gradient or an asymmetry that the structure's symmetry forbids. Where it makes a site's atoms differ, the largest is given. An NQR line leaves out the hyperfine field of that order, which would split it.", "The remaining notes are on the crystal's structure and ground state.", "The magnetic orders were compared without spin–orbit coupling, which is strong on Ir, and can change which is lowest.", "r²SCAN+rVV10 can give a metal moments that are too large, or that the real one lacks, and can choose the wrong order."], "caution": "Some of these results are doubtful; see the notes after them.", "structure": {"cell": {"a": 4.372, "c": 17.178}, "sites": [["Ba", "4f", "1/3", "2/3", 0.6264], ["Ir", "2b", 0, 0, 0.25], ["Ir", "2c", "1/3", "2/3", 0.25]], "relaxed_in": "r²SCAN+rVV10", "starting_structure": "a calculated one from the Alexandria database"}, "values": {"sites": {"Ba": {"Vzz_1e21_V_per_m2": -4.62, "asymmetry": 0.0, "isotope": "137Ba", "quadrupole_coupling_size_MHz": 26.4, "highest_NQR_line_MHz": 13.2}, "Ir1": {"Vzz_1e21_V_per_m2": 21.8, "asymmetry": 0.0, "Vzz_axis": "along c", "isotope": "191Ir", "quadrupole_coupling_size_MHz": 431, "highest_NQR_line_MHz": 216}, "Ir2": {"Vzz_1e21_V_per_m2": 21.8, "asymmetry": 0.0, "Vzz_axis": "along c", "isotope": "191Ir", "quadrupole_coupling_size_MHz": 431, "highest_NQR_line_MHz": 215}}}, "ground_state": {"method": "r²SCAN+rVV10", "program": "dft", "energy_above_hull_meV_per_atom": 38, "magnetic_order": "ferromagnetic"}, "notes_on_the_results": {"notes": ["By Löwdin's projections in the DFT code, Ir1's d orbitals hold 7.96 electrons, and dxy + dx²−y² − (dxz + dyz)/2 − dz² is −0.23, with z along the axis of Vzz; Ir2's d orbitals hold 7.96 electrons, and dxy + dx²−y² − (dxz + dyz)/2 − dz² is −0.23, with z along the axis of Vzz. These counts move charge from anions to cations, so they compare only between sites with like neighbours, and to about 0.03 electron. A positive imbalance makes Vzz more positive, but uneven p orbitals, which aren't counted, often outweigh it.", "The gradient at Ir1 and Ir2 is less sure than the known error says.", "At Ba, a coarser mesh of k-points may change the gradient by up to a quarter, or by 0.04 × 10²¹ V/m² where it is small.", "The remaining notes are on the crystal's structure and ground state.", "Another structure of this formula, one built by analogy with a form of BaPt, in space group P6_3/mmc too but with its atoms arranged differently, lies 17 meV per atom below the crystal."]}, "run_times": {"this_property": ["r²SCAN+rVV10 single point with electric field gradients (8 atoms, 1,805 k-points, spin-polarised): 2.4 min on 16 vCPUs (Intel Xeon).", "r²SCAN+rVV10 single point with electric field gradients on a coarser k-mesh as a check (8 atoms, 900 k-points, spin-polarised): 2.7 min on 4 vCPUs (Intel Xeon).", "r²SCAN+rVV10 single point (8 atoms, 484 k-points, spin-polarised): 44 s on 16 vCPUs (Intel Xeon).", "Together these used 61 vCPU-minutes."]}}